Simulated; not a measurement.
{"formula": "Zr2FeIr3", "space_group": "R-3m", "property": "relaxed structure and formation energy", "method": {"name": "r²SCAN", "program": "dft", "known_error": "On magnetic metals in our tests, it missed measured formation enthalpies by 0.08 eV per atom and volumes by 2% on average. Its competing phases and elements may have used any of our builds. Put on one zero, their energies agreed within 0.13 meV per atom in nine of ten, but about one magnetic run in fifty ended in another state."}, "notes": ["A learned potential took the relaxation's first steps, and DFT finished it. No distortion of lower symmetry was looked for, except any that an order of spins or orbitals brings, so the crystal may be unstable against one.", "The values with spin–orbit coupling rest on a further run, with no atom moved and the spins started along c. All the others leave it out.", "The hull is built from a list of measured and predicted phases of these elements, in the same method. Most of those were relaxed by a learned potential and then loosely by DFT, which in a few left the potential's cell as it was.", "In our tests the cohesive energies of 22 transition metals missed by 0.4 eV per atom on average, and a compound carries its elements' errors in proportion.", "The states at the Fermi level are averaged over about 0.1 eV.", "The formation energy is relative to ω-Zr (lower in r²SCAN than its usual form), ferromagnetic bcc Fe and fcc Ir.", "Our list of phases has no other structure of this formula, so none was compared.", "r²SCAN puts the magnetic metals Cr, Fe and Co too low in energy beside many of their compounds, so one that has been made can seem unstable, most of all where that element is among its competing phases. In our tests, the formation energies of CoSb, Co₂P, Zr₂Co, HfCo₂, FeGe, FeSi and Cr₃Si lay about 0.1 to 0.2 eV per atom above measured ones, but those of Pt's alloys with Cr or Fe (CrPt₃, FePt, FePt₃ and Fe₃Pt) lay about as far below.", "r²SCAN can give a metal moments that are too large, or that the real one lacks, and can choose the wrong order."], "structure": {"cell": {"a": 5.335, "c": 11.927}, "sites": [["Zr", "6c", 0, 0, 0.3724], ["Fe", "3a", 0, 0, 0], ["Ir", "9d", 0.5, 0, 0.5]], "relaxed_in": "r²SCAN", "before_relaxation": {"source": "a guess, made by putting other elements into another crystal's structure, and relaxing or resizing it with learned potentials", "space_group": "R-3m", "cell": {"a": 5.335, "c": 11.9}, "sites": [["Zr", "6c", 0, 0, 0.3729], ["Fe", "3a", 0, 0, 0], ["Ir", "9d", 0.5, 0, 0.5]]}}, "values": {"formation_energy_eV_per_atom": -0.741, "energy_above_hull_meV_per_atom": 18, "cohesive_energy_eV_per_atom": 6.98, "band_gap_eV": 0.0, "states_at_fermi_level_per_eV_per_atom": 0.71, "unenhanced_sommerfeld_coefficient_mJ_per_K2_per_mol_of_atoms": 1.66, "density_g_per_cm3": 13.81, "volume_Å3_per_atom": 16.33, "magnetic_order": "antiferromagnetic", "kind_of_order_is_decided_in_this_method": true, "net_moment_μB_per_formula_unit": 0.0, "formation_energy_with_spin_orbit_eV_per_atom": -0.75, "band_gap_with_spin_orbit_eV": 0.0, "states_at_fermi_level_with_spin_orbit_per_eV_per_atom": 0.74, "dimensions_of_bonding": 3, "is_polar": false, "nearest_neighbours_Å": {"Fe–Ir": 2.51, "Zr–Ir": 2.9}, "neighbours": {"Zr": "9 Ir (3 at 2.90 and 6 at 3.07 Å), 4 Zr (1 at 3.04 and 3 at 3.22 Å) and 3 Fe at 3.12 Å", "Fe": "6 Ir at 2.51 Å and 6 Zr at 3.12 Å [icosahedron]", "Ir": "2 Fe at 2.51 Å, 4 Ir at 2.67 Å and 6 Zr (2 at 2.90 and 4 at 3.07 Å) [icosahedron]"}, "lowest_mixture_of_other_formulas": [{"formula": "ZrIr2", "space_group": "I4_1/amd", "share_of_atoms": 0.429, "formation_energy_eV_per_atom": -0.863, "structure_is_from": "Alexandria"}, {"formula": "ZrIr", "space_group": "Cmcm", "share_of_atoms": 0.381, "formation_energy_eV_per_atom": -0.972, "structure_is_from": "the Materials Project"}, {"formula": "Fe7Ir", "space_group": "Im-3m", "share_of_atoms": 0.191, "formation_energy_eV_per_atom": -0.096, "structure_is_by_analogy": true}], "energy_above_that_mixture_meV_per_atom": 18}, "notes_on_the_results": {"notes": ["The relaxed crystal is itself among the listed phases, one built by analogy with a form of Zr₂FeCo₃."]}, "run_times": {"relaxation_and_ground_state": ["The learned potential PET-OMat, first guess at the structure, which DFT may not use (6 atoms): 7 s on 4 vCPUs (Intel Xeon).", "r²SCAN single point, 5 runs: from 4 s (6 atoms, 98 k-points, spin-polarised) to 26 s (12 atoms, 256 k-points, spin-polarised, light settings) on 4 vCPUs (AMD EPYC), summing to 81 s.", "r²SCAN single point, 4 runs (12 atoms, spin-polarised): from 13 s (256 k-points, light settings) to 32 s (500 k-points) on 16 vCPUs (AMD EPYC), summing to 74 s.", "r²SCAN relaxation, 2 runs (spin-polarised): 10 s (6 atoms, 500 k-points, 5 steps) and 24 s (12 atoms, 192 k-points, 4 steps) on 16 vCPUs (AMD EPYC).", "r²SCAN single point with band energies (12 atoms, 500 k-points, bands at 308 k-points, spin-polarised): 43 s on 16 vCPUs (AMD EPYC).", "r²SCAN single point with density of states (12 atoms, 108 k-points, 864-point k-mesh for the density of states, spin-polarised): 22 s on 16 vCPUs (AMD EPYC).", "r²SCAN+SOC single point with density of states (12 atoms, 108 k-points, 864-point k-mesh for the density of states): 1.9 min on 16 vCPUs (AMD EPYC).", "Together these used 82 vCPU-minutes."]}}